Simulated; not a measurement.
{"formula": "Cr6RuIr5", "space_group": "Immm", "property": "electric field gradients and quadrupole couplings", "method": {"name": "r²SCAN", "program": "dft", "known_error": "These runs use the DFT code's usual PAW data, as the ground state did."}, "notes": ["The gradients are for atoms at rest. Vzz is the tensor's principal value of largest size. A coupling is the size of eQVzz/h, for the isotope's tabulated quadrupole moment Q (Stone, IAEA, INDC(NDS)-0833, 2021). A site's number counts its element's sites in the structure's order.", "Spin–orbit coupling is left out, which can move the gradients at and beside Ir. In our tests it moved some heavy elements' by next to nothing, and Bi's in Bi₂Se₃ by over half.", "The gradients are those of the magnetic state, whose order, uneven filling of the orbitals or slight distortion can give a site a gradient or an asymmetry that the structure's symmetry forbids. Where it makes a site's atoms differ, the largest is given. An NQR line leaves out the hyperfine field of that order, which would split it.", "The remaining notes are on the crystal's structure and ground state.", "r²SCAN puts the magnetic metals Cr, Fe and Co too low in energy beside many of their compounds, so one that has been made can seem unstable, most of all where that element is among its competing phases.", "r²SCAN can give a metal moments that are too large, or that the real one lacks, and can choose the wrong order.", "r²SCAN's large moments on Cr made several metals' volumes over 5% too large in our tests."], "caution": "Some of these results are doubtful; see the notes after them.", "structure": {"cell": {"a": 3.826, "b": 7.418, "c": 11.484}, "sites": [["Cr", "4g", 0, 0.2497, 0], ["Cr", "8l", 0, 0.2499, 0.3331], ["Ru", "2b", 0, 0.5, 0.5], ["Ir", "2c", 0.5, 0.5, 0], ["Ir", "4i", 0, 0, 0.1652], ["Ir", "4j", 0.5, 0, 0.3328]], "relaxed_in": "r²SCAN", "starting_structure": "a calculated one from the Alexandria database"}, "values": {"sites": {"Cr1": {"Vzz_1e21_V_per_m2": -0.9, "asymmetry": 0.98, "isotope": "53Cr", "quadrupole_coupling_size_MHz": 3.25, "highest_NQR_line_MHz": 1.87}, "Cr2": {"Vzz_1e21_V_per_m2": -1.07, "asymmetry": 0.43, "isotope": "53Cr", "quadrupole_coupling_size_MHz": 3.87, "highest_NQR_line_MHz": 1.99}, "Ru": {"Vzz_1e21_V_per_m2": 2.81, "asymmetry": 0.08, "isotope": "101Ru", "quadrupole_coupling_size_MHz": 31.3, "highest_NQR_line_MHz": 9.37}, "Ir1": {"Vzz_1e21_V_per_m2": 8.32, "asymmetry": 0.2, "Vzz_axis": "along b", "isotope": "191Ir", "quadrupole_coupling_size_MHz": 164, "highest_NQR_line_MHz": 82.6}, "Ir2": {"Vzz_1e21_V_per_m2": 5.81, "asymmetry": 0.1, "Vzz_axis": "along b", "isotope": "191Ir", "quadrupole_coupling_size_MHz": 115, "highest_NQR_line_MHz": 57.4}, "Ir3": {"Vzz_1e21_V_per_m2": 7.02, "asymmetry": 0.02, "Vzz_axis": "along b", "isotope": "191Ir", "quadrupole_coupling_size_MHz": 138, "highest_NQR_line_MHz": 69.2}}}, "ground_state": {"method": "r²SCAN", "program": "dft", "energy_above_hull_meV_per_atom": 40, "magnetic_order": "antiferromagnetic"}, "notes_on_the_results": {"notes": ["By Löwdin's projections in the DFT code, Ir1's d orbitals hold 7.96 electrons, and dxy + dx²−y² − (dxz + dyz)/2 − dz² is −0.09, with z along the axis of Vzz; Ir2's d orbitals hold 7.95 electrons, and dxy + dx²−y² − (dxz + dyz)/2 − dz² is −0.09, with z along the axis of Vzz; Ir3's d orbitals hold 7.96 electrons, and dxy + dx²−y² − (dxz + dyz)/2 − dz² is −0.08, with z along the axis of Vzz. These counts move charge from anions to cations, so they compare only between sites with like neighbours, and to about 0.03 electron. A positive imbalance makes Vzz more positive, but uneven p orbitals, which aren't counted, often outweigh it.", "The gradient at Ir1, Ir2 and Ir3 is less sure than the known error says.", "At Cr1, Cr2 and Ru, a coarser mesh of k-points may change the gradient by up to a quarter, or by 0.04 × 10²¹ V/m² where it is small.", "Where the asymmetry is near 1, Vzz's sign and axis say little."]}, "run_times": {"this_property": ["r²SCAN single point with electric field gradients (24 atoms, 576 k-points, spin-polarised): 2.0 min on 16 vCPUs (Intel Xeon).", "r²SCAN single point with electric field gradients on a coarser k-mesh as a check (24 atoms, 270 k-points, spin-polarised): 3.7 min on 16 vCPUs (Intel Xeon).", "r²SCAN single point (24 atoms, 270 k-points, spin-polarised): 2.8 min on 16 vCPUs (Intel Xeon).", "Together these used 2.3 vCPU-hours."]}}